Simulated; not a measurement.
{"material": "amorphous Ge₁₀Te₆₀Se₃₀", "nominal_atomic_percent": {"Ge": 10.0, "Se": 30.0, "Te": 60.0}, "how_its_cells_were_made": "A learned potential (a NEP) cooled 6 melts of about 100 atoms (starting temperature 1200 K) at 0.7 K/ps, under 0.3 GPa, and another, PET-MAD, annealed them. VASP, in r²SCAN+rVV10 without spin, then relaxed each glass's atoms and volume at 0 K. The melts were cooled under a load, which was chosen to bring six trial glasses near their measured densities. So fast a quench leaves more disorder than a real glass has, and the composition may really crystallise or unmix.", "cell": "Number 2 of 6. One cell's values scatter about the glass's.", "atoms_in_the_cell": {"Ge": 10, "Se": 30, "Te": 60}, "structure": {"method": "A learned potential's quench, last relaxed in r²SCAN+rVV10 by our DFT code.", "cubic_cell_side_angstrom": 15.067, "positions_angstrom": {"Ge": [[11.77, 4.1, 11.63], [2.74, 0.96, 4.76], [9.56, 7.58, 6.79], [7.21, 11.9, 2.79], [8.93, 10.43, 4.87], [10.67, 4.92, 8.75], [14.63, 0.11, 3.21], [12.95, 6.41, 6.55], [12.3, 4.1, 0.25], [11.26, 7.94, 3.66]], "Se": [[1.6, 4.86, 12.94], [13.83, 2.88, 11.83], [8.29, 9.56, 6.99], [4.22, 1.79, 3.05], [8.77, 12.0, 1.01], [1.59, 11.37, 9.67], [3.54, 0.35, 6.93], [11.5, 4.14, 2.44], [9.39, 6.74, 4.56], [14.22, 5.54, 0.26], [8.27, 12.7, 4.78], [1.61, 14.14, 3.87], [12.08, 6.09, 10.28], [11.79, 4.33, 6.75], [11.72, 8.19, 7.55], [11.81, 11.49, 10.0], [14.95, 1.64, 1.44], [10.71, 4.84, 13.67], [6.03, 7.08, 11.08], [11.24, 10.23, 4.37], [11.3, 7.88, 1.32], [10.5, 1.55, 13.07], [10.23, 3.04, 10.11], [5.11, 12.88, 2.54], [8.61, 6.02, 8.3], [0.65, 10.26, 5.56], [13.32, 6.91, 4.28], [7.47, 9.56, 3.2], [1.98, 10.25, 13.53], [4.57, 9.56, 5.91]], "Te": [[14.14, 12.78, 13.15], [2.34, 6.48, 3.56], [5.1, 6.69, 3.84], [13.95, 6.68, 13.07], [10.17, 14.44, 8.54], [10.53, 10.29, 13.24], [8.06, 11.62, 12.64], [1.17, 3.02, 5.2], [4.23, 11.64, 9.54], [7.7, 13.23, 8.5], [4.89, 1.26, 10.26], [0.13, 12.29, 0.62], [13.55, 9.76, 10.18], [6.14, 4.49, 1.19], [13.64, 9.63, 13.01], [9.55, 7.9, 12.15], [3.38, 3.09, 13.63], [7.61, 8.09, 14.18], [6.63, 2.3, 14.51], [2.25, 8.62, 6.69], [8.32, 6.15, 0.96], [12.58, 1.48, 14.87], [1.65, 10.39, 3.17], [5.64, 4.7, 5.73], [5.26, 4.56, 10.95], [9.12, 1.89, 5.95], [11.63, 12.71, 6.99], [4.03, 5.68, 7.74], [1.9, 1.93, 8.34], [6.36, 0.41, 2.83], [0.3, 6.12, 7.34], [1.48, 5.79, 10.51], [6.6, 2.58, 8.5], [0.58, 12.92, 7.96], [8.07, 10.85, 10.04], [13.14, 13.12, 2.64], [4.5, 11.96, 6.86], [6.73, 0.65, 6.51], [13.45, 1.22, 5.23], [1.9, 0.8, 14.02], [3.43, 6.92, 14.44], [2.83, 14.22, 11.98], [0.44, 8.4, 1.78], [8.03, 2.89, 3.54], [11.38, 14.4, 4.72], [1.42, 4.04, 2.57], [8.82, 14.47, 0.29], [10.23, 1.83, 1.88], [11.04, 14.43, 11.88], [4.88, 8.73, 0.99], [13.11, 9.83, 1.11], [14.74, 3.86, 9.56], [0.02, 0.09, 9.43], [5.19, 13.39, 13.14], [3.53, 8.57, 12.26], [6.91, 0.26, 11.91], [11.58, 13.27, 14.34], [7.49, 3.89, 12.45], [3.63, 11.15, 0.21], [5.25, 7.96, 8.78]]}}, "density": {"method": "The volume that VASP's r²SCAN+rVV10 gave after the learned potential's quench.", "known_error": "It was about 4% under the measured density in 32 chalcogenide glasses and films.", "g_per_cm3": 5.22}, "thermal_conductivity": {"method": "Calculated by the harmonic theory of Allen and Feldman, in r²SCAN+rVV10 without spin, by our plane-wave PAW DFT code. That relaxed the cell's atoms again at its volume, to 0.003 eV/Å, and found its force constants by perturbation theory, at 300 eV and Γ. They were interpolated to 4×4×4 wavevectors. The long-ranged forces of the Born charges are left out in this cell, where the filled and empty levels at that k-point, which may be a defect's, lie within 0.5 eV, and the levels there are smeared by 0.05 eV. A mode's diffusivity sums its couplings to the others by the heat flux, and we gave that sum's delta function a Gaussian's standard deviation of 0.28 meV, which is four spacings of the lower half of the modes. The modes have Bose–Einstein statistics, and the structure is frozen at every temperature. Anharmonicity, the long free paths of sound waves, any electrons' heat and a film's interfaces are left out.", "known_error": "It usually reads low, and it failed its check on changes. For about 35 chalcogenide glasses and films at room temperature, it gave a median of about 0.75 of the measured value, and 0.6 to 1.15 for eight in ten. Most bulk selenides read about 0.7, as did Ge₂Sb₂Te₅, the best-measured film, while one laboratory's films and two Te-rich glasses mostly read high. It followed the changes among bulk Ge–Ga–Se glasses, but among like tellurides it did worse than assuming none. Other temperatures are unchecked, and many such glasses soften or crystallise below 600 K.", "cautions": ["Some of these results are doubtful; see the notes after them."], "at_300_k_w_per_m_k": 0.132, "along_x_y_and_z_at_300_k_w_per_m_k": [0.117, 0.136, 0.145], "by_temperature_w_per_m_k": {"100 K": 0.126, "150 K": 0.13, "200 K": 0.131, "250 K": 0.132, "300 K": 0.132, "400 K": 0.133, "500 K": 0.133, "600 K": 0.133}, "notes_on_the_results": {"cautions": ["In this cell, some interpolated modes away from Γ are imaginary, and are left out."]}}, "run_times": ["r²SCAN+rVV10 relaxation, perturbation theory and Allen–Feldman sums in our DFT code (100 atoms): 2,926 s on 16 vCPUs (AMD EPYC)."]}